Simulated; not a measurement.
{"formula": "Sm2SnS5", "space_group": "Pbam", "property": "dielectric response", "method": {"name": "r²SCAN perturbation theory, at 0 K", "program": "our DFT code", "known_error": "In our tests against measurements, in r²SCAN, electronic permittivities of main-group and closed-shell compounds were typically 4% too high (65 crystals), and static ones from 20 to 40 were 16% off (20, mostly measured at room temperature), but no tested crystal had 4f in the core without being an oxide."}, "notes": ["In our tests on crystals that have gaps under 1.5 eV and no Pb or Bi, the electronic permittivity was up to 40% off.", "The indices and the reflectance, at normal incidence, hold well below the gap and above the vibrations, and the polarisability is by Clausius and Mossotti's relation. A single permittivity is a mean over directions, and the single index and the reflectance follow from the mean electronic permittivity. The principal indices are listed lowest first, and the birefringence is their spread.", "Tensors have x along a and y in the plane of a and b, and a Born tensor is that of the atom at its site's listed position, with a row for each direction of the field. An element's sites are numbered in the structure's order.", "The listed frequencies are harmonic, at Γ and transverse, with each degenerate set given once. Stability away from Γ wasn't calculated.", "The values leave out spin–orbit coupling.", "The remaining notes are on the crystal's structure and ground state.", "Sm is calculated as trivalent, with its 4f electrons held in the core, so their moment and levels are left out. Its PAW file is pslibrary's, regenerated with an added f projector that was set by agreement with VASP.", "Sm's empty 4f level may really lie below the conduction band, and narrow the gap.", "The ground state's values with spin–orbit coupling are our DFT code's without it, plus the changes that VASP finds in r²SCAN, since our DFT code can't add it with our PAW files that hold 4f electrons in the core."], "caution": "Some of these results are doubtful; see the notes after them.", "values": {"static_permittivity": 20.6, "electronic_permittivity": 9.14, "ionic_permittivity": 11.4, "refractive_index": 3.02, "principal_refractive_indices": [2.983, 3.015, 3.071], "birefringence": 0.088, "reflectance_below_the_gap": 0.253, "electronic_polarisability_Å3_per_formula_unit": 30.2, "static_permittivity_tensor": [[22.3, 0, 0], [0, 20.4, 0], [0, 0, 19.1]], "electronic_permittivity_tensor": [[9.09, 0, 0], [0, 9.43, 0], [0, 0, 8.9]], "born_charges_e": [{"site": "Sm", "mean": 4.1, "tensor": [[3.96, 0.03, 0], [-0.19, 4.34, 0], [0, 0, 4.01]]}, {"site": "Sn", "mean": 4.59, "tensor": [[3.8, -0.7, 0], [-0.23, 4.8, 0], [0, 0, 5.17]]}, {"site": "S1", "mean": -2.93, "tensor": [[-1.75, 0.03, 0], [0.27, -3.74, 0], [0, 0, -3.29]]}, {"site": "S2", "mean": -2.31, "tensor": [[-2.23, -0.41, 0], [-0.32, -2.28, 0], [0, 0, -2.41]]}, {"site": "S3", "mean": -2.63, "tensor": [[-2.75, 0.29, 0], [-0.16, -2.58, 0], [0, 0, -2.54]]}], "infrared_active_frequencies_cm-1": [60, 71, 81, 102, 106, 126, 132, 149, 159, 181, 207, 219, 221, 233, 244, 251, 274, 278, 289, 292, 320, 341], "permittivity_that_each_adds": [0.22, 0.24, 0.0, 1.01, 0.03, 0.26, 0.85, 1.21, 0.02, 2.25, 2.72, 0.03, 0.01, 0.51, 0.51, 1.14, 0.2, 0.01, 0.03, 0.0, 0.16, 0.01], "other_optical_frequencies_cm-1": [54, 71, 77, 84, 100, 111, 127, 137, 184, 186, 187, 188, 192, 235, 242, 243, 244, 248, 275, 283, 285, 320, 327], "highest_polar_longitudinal_frequency_cm-1": 343}, "structure": {"cell": {"a": 7.835, "b": 11.414, "c": 3.867}, "sites": [["Sm", "4g", 0.0356, 0.327, 0], ["Sn", "2b", 0, 0, 0.5], ["S", "2d", 0, 0.5, 0.5], ["S", "4g", 0.1711, 0.0912, 0], ["S", "4h", 0.1709, 0.8057, 0.5]], "relaxed_in": "r²SCAN", "starting_structure": "a calculated one from the Materials Project"}, "ground_state": {"method": "r²SCAN", "program": "our DFT code", "energy_above_hull_meV_per_atom": 0, "magnetic_order_without_4f_moments": "none"}, "notes_on_the_results": {"notes": ["The k-mesh may be coarse for the vibrations. It wasn't refined further, since a small error in their forces would change the static permittivity by under 4%.", "The least direct gap is only 0.36 eV in r²SCAN, whose gaps are usually too narrow, so the electronic permittivity and the figures that grow with it may be too large. In our tests r²SCAN's ε∞ was 7% above measurement in GaAs, but 29% in Cu₂O, whose band edge has d states.", "Of the 11.4 that the ions add to the mean permittivity, 2.72 comes from the vibration at 207 cm⁻¹ (kinetic energy 75% S and 16% Sn), 2.25 from that at 181 cm⁻¹ (85% S) and 1.21 from that at 149 cm⁻¹ (74% S, 15% Sn and 11% Sm). The lowest vibration that adds 0.1 or more is at 60 cm⁻¹ (68% Sm, 17% S and 16% Sn), and adds 0.22. The polar vibrations' mean frequency, weighted by what each adds and taken over inverse squares, is 151 cm⁻¹.", "The lowest optical vibration's kinetic energy is 89% Sm and 11% S, and the highest one's 85% S and 11% Sn.", "The structure's symmetry forbids piezoelectricity.", "The remaining notes are on the crystal's structure and ground state.", "The ground state's band edges weren't searched for again with spin–orbit coupling, so its gap with that may be too wide.", "In r²SCAN, a gap as narrow as this crystal's is often half the real one, or less."]}, "run_times": {"this_property": ["Our DFT code, r²SCAN DFPT Γ-point phonons, permittivity and Born charges with their ground state (16 atoms, 120 k-points, 1,600-point k-mesh for the field's response in a reduced basis): 16 min on 16 vCPUs (AMD EPYC)."]}}